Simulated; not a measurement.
{"formula": "Ca4AuIn3", "space_group": "P4/mmm", "property": "relaxed structure and formation energy", "method": {"name": "r²SCAN", "program": "dft", "known_error": "On alloys and other crystals with few anions or none in our tests, it missed measured formation enthalpies by 0.05 eV per atom and volumes by 1.5% on average. Its competing phases and elements may have used any of our builds. Put on one zero, their energies agreed within 0.13 meV per atom in nine of ten, but about one magnetic run in fifty ended in another state."}, "notes": ["A learned potential took the relaxation's first steps, and DFT finished it. No distortion of lower symmetry was looked for, except any that an order of spins or orbitals brings, so the crystal may be unstable against one.", "The values with spin–orbit coupling rest on a further run, with no atom moved. All the others leave it out.", "The hull is built from a list of measured and predicted phases of these elements, in the same method. Most of those were relaxed by a learned potential and then loosely by DFT, which in a few left the potential's cell as it was.", "In our tests the cohesive energies of 22 transition metals missed by 0.4 eV per atom on average, and a compound carries its elements' errors in proportion.", "The states at the Fermi level are averaged over about 0.1 eV.", "A label such as Ca1 counts that element's sites, in the structure's order.", "The formation energy is relative to fcc Ca, fcc Au and tetragonal In.", "Our list of phases has no other structure of this formula, so none was compared."], "structure": {"cell": {"a": 3.72, "c": 15.599}, "sites": [["Ca", "2g", 0, 0, 0.1116], ["Ca", "2g", 0, 0, 0.3727], ["Au", "1c", 0.5, 0.5, 0], ["In", "1d", 0.5, 0.5, 0.5], ["In", "2h", 0.5, 0.5, 0.244]], "relaxed_in": "r²SCAN", "before_relaxation": {"source": "a calculated one from the Alexandria database", "space_group": "P4/mmm", "cell": {"a": 3.783, "c": 15.405}, "sites": [["Ca", "2g", 0, 0, 0.1127], ["Ca", "2g", 0, 0, 0.3722], ["Au", "1c", 0.5, 0.5, 0], ["In", "1d", 0.5, 0.5, 0.5], ["In", "2h", 0.5, 0.5, 0.2459]]}}, "values": {"formation_energy_eV_per_atom": -0.63, "energy_above_hull_meV_per_atom": 23, "cohesive_energy_eV_per_atom": 3.0, "band_gap_eV": 0.0, "states_at_fermi_level_per_eV_per_atom": 0.49, "unenhanced_sommerfeld_coefficient_mJ_per_K2_per_mol_of_atoms": 1.15, "density_g_per_cm3": 5.4, "volume_Å3_per_atom": 26.99, "magnetic_order": "none", "formation_energy_with_spin_orbit_eV_per_atom": -0.635, "band_gap_with_spin_orbit_eV": 0.0, "states_at_fermi_level_with_spin_orbit_per_eV_per_atom": 0.48, "dimensions_of_bonding": 3, "is_polar": false, "nearest_neighbours_Å": {"Ca–Au": 3.15, "Ca–In": 3.3}, "neighbours": {"Ca1": "4 Au at 3.15 Å, 4 In at 3.34 Å and 5 Ca (1 at 3.48 and 4 at 3.72 Å)", "Ca2": "8 In (4 at 3.30 and 4 at 3.31 Å) and 4 Ca at 3.72 Å", "Au": "8 Ca at 3.15 Å [cube]", "In1": "8 Ca at 3.30 Å and 4 In at 3.72 Å", "In2": "8 Ca (4 at 3.31 and 4 at 3.34 Å) and 4 In at 3.72 Å"}, "shortest_distances_of_other_pairs_Å": {"Au–Au": 3.72, "Au–In": 3.81}, "lowest_mixture_of_other_formulas": [{"formula": "CaIn", "space_group": "I4/mmm", "share_of_atoms": 0.75, "formation_energy_eV_per_atom": -0.586, "structure_is_from": "the Materials Project"}, {"formula": "CaAu", "space_group": "P2_1/m", "share_of_atoms": 0.25, "formation_energy_eV_per_atom": -0.853, "structure_is_by_analogy": true}], "energy_above_that_mixture_meV_per_atom": 23}, "notes_on_the_results": {"notes": ["No lower state came from starting with parallel or opposed spins."]}, "run_times": {"relaxation_and_ground_state": ["The learned potential PET-MAD, first guess at the structure, which DFT may not use (8 atoms): 13 s on 4 vCPUs (AMD EPYC).", "r²SCAN single point, 11 runs: from 8 s (8 atoms, 200 k-points, light settings) to 37 s (16 atoms, 98 k-points, spin-polarised, light settings) on 4 vCPUs (AMD EPYC), summing to 3.4 min.", "r²SCAN single point (16 atoms, 128 k-points, spin-polarised, light settings): 21 s on 16 vCPUs (AMD EPYC).", "r²SCAN relaxation (8 atoms, 196 k-points, 4 steps): 16 s on 4 vCPUs (AMD EPYC).", "r²SCAN single point with band energies (8 atoms, 256 k-points, bands at 123 k-points): 7 s on 16 vCPUs (AMD EPYC).", "r²SCAN single point with density of states (8 atoms, 98 k-points, 784-point k-mesh for the density of states): 22 s on 4 vCPUs (AMD EPYC).", "r²SCAN+SOC single point with density of states (8 atoms, 98 k-points, 784-point k-mesh for the density of states): 25 s on 16 vCPUs (AMD EPYC).", "Together these used 31 vCPU-minutes."]}}